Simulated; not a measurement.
{"formula": "C3H9AlO9", "space_group": "R-3", "property": "effective masses", "method": {"name": "r²SCAN+rVV10 without spin–orbit coupling or phonons, as the bare bands' conductivity masses, averaged over each edge's carriers at 300 K", "program": "The DFT code and BoltzTraP2 26.3.1"}, "notes": ["A carrier's mass is the harmonic mean over directions.", "The distance to the next band is the least at one k-point, among the states within 0.1 eV of the edge.", "A density-of-states mass gives the effective density of states at 300 K, and can lie under the conductivity mass where a band isn't parabolic.", "Values are capped at 50 mₑ. A heavier mass is only rough, and the interpolation's noise can make it far too light.", "Coordinates of k are in the reciprocal axes of the conventional cell.", "The remaining notes are on the crystal's structure and ground state.", "In a crystal of molecules, the gap in r²SCAN+rVV10 was typically 35 to 45% narrower than by G₀W₀ in our tests."], "values": {"electron_mass_mₑ": 5.7, "electron_masses_by_direction_mₑ": {"in the ab plane": 7.3, "along c": 3.9}, "electron_density_of_states_mass_mₑ": 5.0, "effective_density_of_conduction_states_at_300_K_per_cm3": 2.8e+20, "conduction_bottom_at": "zone-boundary point k = (0, 0, 1.5)", "distance_to_the_next_conduction_band_eV": 0.08, "hole_mass_mₑ": 12, "hole_masses_by_direction_mₑ": {"in the ab plane": 8.1, "along c": "over 50"}, "hole_density_of_states_mass_mₑ": 15, "effective_density_of_valence_states_at_300_K_per_cm3": 1.5e+21, "valence_top_at": "near k = (0.63, −0.37, 0.61)", "distance_to_the_next_valence_band_eV": 0.0}, "structure": {"cell": {"a": 9.498, "c": 16.7}, "sites": [["Al", "6c", 0, 0, 0.228], ["H", "18f", 0.013, 0.2636, 0.276], ["H", "18f", 0.0255, 0.2657, 0.1144], ["H", "18f", 0.0888, 0.8801, 0.6609], ["C", "18f", 0.0648, 0.5409, 0.7837], ["O", "18f", 0.0071, 0.8441, 0.7051], ["O", "18f", 0.0151, 0.8446, 0.1637], ["O", "18f", 0.0348, 0.444, 0.2593]], "relaxed_in": "r²SCAN+rVV10", "starting_structure": "a measured one from the Crystallography Open Database"}, "ground_state": {"method": "r²SCAN+rVV10", "program": "dft", "energy_above_hull_meV_per_atom": 66, "magnetic_order": "none"}, "notes_on_the_results": {"notes": ["Holes, whose edge lies at a point near k = (0.63, −0.37, 0.61): 8.11 mₑ in the ab plane and 85 along c, with a harmonic mean of 11.6. Their density-of-states mass, with all bands and valleys, is 15.2 mₑ. At the edge's own wavevector, the next band lies 0.23 eV lower. Among the states within 0.1 eV of the edge, that vertical distance falls to zero."], "on_the_method": {"known_error": "We have no test on crystals of molecules or on bands as narrow as its electrons' and holes', whose masses depend strongly on the functional, and whose real carriers often hop as small polarons."}}, "run_times": {"this_property": ["r²SCAN+rVV10 single point with band energies, 5 runs (44 atoms, 3×3×3 k-mesh): from 5 s (bands at 1 k-point) to 31 s (bands at 320 k-points) on 16 vCPUs (AMD EPYC), summing to 83 s.", "BoltzTraP2, band interpolation and Boltzmann transport (44 atoms, 12 bands, 203 irreducible k-points): 5 s on 4 vCPUs (Intel Xeon).", "Together these used 22 vCPU-minutes."]}}